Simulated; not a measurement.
{"formula": "Sr2TiO4", "space_group": "I4/mmm", "property": "point defect", "of": {"defect": "Li on Sr's site"}, "method": {"name": "r²SCAN supercell at one k-point, searched from several starting structures in PBEsol, corrected for its size, and set against HSE06's band edges", "program": "VASP 6.6.1, with our DFT code for the band edges and the permittivity, and pydefect 0.10.1 for the correction", "known_error": "Twenty-four acceptors' levels were 0.26 eV from measured ones on average, and mostly too deep, and localised holes were up to 0.8 eV too deep; formation energies were 0.5 eV off for Schottky and Frenkel pairs, nearly all in halides, and a like calculation of neutral oxygen vacancies was 0.8 eV off."}, "notes": ["Charges from +1 to −1 were calculated, in a supercell of 63 atoms whose images lie 10.4 Å apart. There, at one mean-value k-point, away from Γ, VASP relaxed eight defect structures with PBEsol, and then, with r²SCAN, the best at each charge that the defect held. A relaxation stops, often at its first step in the second functional, once it is predicted to gain under 4 meV more in the first or 8 meV in the second, and that gain is counted. One that runs out of steps may have up to 50 meV left. The size correction (after Kumagai and Oba) uses a static permittivity of 19 to 80 by axis.", "The remaining notes are on the crystal's structure and ground state.", "The gap in r²SCAN is typically 20 to 30% too narrow, by our tests."], "caution": "Some of these results are doubtful; see the notes after them.", "structure": {"cell": {"a": 3.889, "c": 12.584}, "sites": [["Sr", "4e", 0, 0, 0.3547], ["Ti", "2a", 0, 0, 0], ["O", "4c", 0, 0.5, 0], ["O", "4e", 0, 0, 0.1579]], "relaxed_in": "r²SCAN", "starting_structure": "a measured one from the Crystallography Open Database"}, "values": {"host_band_gap_eV": 3.52, "stable_charges": [1, 0, -1], "transition_levels": [{"charges": "+1/0", "above_valence_band_eV": null, "below_conduction_band_eV": null}, {"charges": "0/-1", "above_valence_band_eV": 0.76, "below_conduction_band_eV": 2.76, "kind": "hole localised at the defect"}], "formation_energy_with_fermi_level_at_valence_band_top_eV": {"+1": 1.78, "0": 2.42, "-1": 3.18}, "formation_energy_with_fermi_level_in_mid_gap_eV": 1.42, "growth_for_these_energies": {"favours_the_defect": "most", "chemical_potentials_from_elements_at_0_K_eV": {"Li": -2.5, "Sr": -5.0}, "in_equilibrium_with": ["O₂ gas at 1000 K and 1 bar", "solid Sr₃Ti₂O₇ from the Materials Project", "solid Li₂SrTiO₄ (structure by analogy)"]}, "unpaired_electrons": {"+1": 0, "0": 1, "-1": 0}, "capture_of_a_carrier": {"charge_before": 0, "captures": "electron", "zero_phonon_line_eV": 2.76, "relaxation_energy_eV": 1.15, "mean_phonon_energy_meV": 54, "huang_rhys_factor": 21.4, "classical_barrier_to_nonradiative_capture_eV": 0.56, "emission_peak_if_radiative_eV": 1.61, "emission_width_at_300_K_eV": 0.66}}, "ground_state": {"method": "r²SCAN", "program": "our DFT code", "energy_above_hull_meV_per_atom": 0, "magnetic_order": "none"}, "notes_on_the_results": {"notes": ["Aligned by the mean electrostatic potential, HSE06's valence-band top lies 0.70 eV below r²SCAN's, and its conduction-band bottom 0.41 eV above r²SCAN's, whose gap is 2.41 eV with the supercell's settings. Unless it is said below, a deep level stays put while those edges move, so its depth changes by that edge's shift.", "The level (+1/0) isn't settled, since if the localised hole comes out too deep, it comes out too near the valence band. The crossing (+1/−1) doesn't depend on that, and lies 0.70 eV above the valence-band top. At the level (0/−1) the hole is localised on a single O (one with 4 Sr and 1 Ti neighbours). Its energy is taken from the orbital that it empties, in the distorted cell with that orbital filled, since r²SCAN would spread it out, and moves with the valence-band top from r²SCAN to HSE06.", "At a charge of −1, it has 4 O at 2.10 to 2.26 Å, where Sr had 9 O at 2.48 to 2.75 Å (of which 5 O are now 3.05 to 3.19 Å away), and lies 0.7 Å off the site. At a charge of +1, it has 4 O at 2.10 to 2.13 Å, where Sr had 9 O at 2.48 to 2.75 Å (of which 5 O are now 3.08 to 3.79 Å away), and lies 0.8 Å off the site, and one O atom has moved 1.1 Å off its site. At a charge of 0 the defect has the localised hole. 63% of its orbital is on one O, with 21% on another O nearby. The first O's bond to Ti, of 1.93 Å, lengthens by 0.20 Å, and its 4 bonds to Sr, of 2.45 to 2.80 Å, change by between −0.10 and +0.18 Å.", "At a charge of 0 the defect can capture an electron from the conduction-band bottom, which frees 2.76 eV. The atoms then move, by 2.5 amu^½ Å in mass-weighted distance, and give 1.15 eV to phonons, so the emission peaks at 1.61 eV. Of that relaxation, 0.36 eV is the correction for the cell's size, mostly for the ions' polarisation beyond it. The motion and its forces are only those within the cell. By the forces that set off that motion, the phonons' mean energy is 54 meV, and so the Huang–Rhys factor is 21. That makes the band 0.59 eV wide at half its height in the cold, and 0.66 eV at 300 K. The two states' parabolas cross 0.56 eV up, which is the classical barrier to capture without light. Any error in HSE06's gap passes into these energies. Stiff modes rule the phonons' mean energy, so the Huang–Rhys factor is a lower bound. In our tests in GaN, this method's emission peaks were 0.15 to 0.9 eV too low.", "By this method a hole also traps itself in the perfect crystal, by 0.52 eV, so no more than the rest of its depth binds it to the defect.", "These numbers aren't settled, and are only for information. Counted from the valence-band top, the runs put the level (+1/0) at 0.65 eV.", "O₂ is taken as no richer than at 1000 K and 1 bar, and all else is at 0 K. With the Fermi level less than 0.34 eV below the conduction-band bottom its energy is below zero, so it would form until it had pushed the Fermi level back.", "The charge 0 is stable by only 0.06 eV, which is within this method's error, so it may not be stable at all. Places off the site weren't searched at a charge of −1, and so small an ion may lie lower at one. This Li has no valence electron left to give once the defect's charge is −1, so at +1 the further holes are on the host's atoms, some of which may have formed a new bond. Only the nearest neighbours are listed, so longer bonds may be left out. In such a compound of Ti, HSE06's gap may be too wide as well as too narrow, and the levels' depths err with it. The edges' error also passes into the formation energies of charged states, and of those with a shallow or localised carrier.", "The remaining notes are on the crystal's structure and ground state.", "Learned potentials relaxed some other structures of this formula and put them higher, and DFT didn't calculate them, so one may still be lower."]}, "run_times": {"this_property": ["Our DFT code, r²SCAN single point (7 atoms, 100 k-points): 4 s on 4 vCPUs (Intel Xeon 6975P-C).", "Our DFT code, HSE06 single point with band energies (7 atoms, 147 k-points, bands at 4 k-points): 29 s on 16 vCPUs (AMD EPYC).", "Our DFT code, r²SCAN single point with band energies (7 atoms, 243 k-points, bands at 4 k-points): 5 s on 4 vCPUs (AMD EPYC).", "Our DFT code, r²SCAN DFPT Γ-point phonons, permittivity and Born charges with their ground state (7 atoms, 147 k-points, further k-points of its own for the field's response): 22 s on 4 vCPUs (Intel Xeon 6975P-C).", "pydefect, finite-size charge corrections, 15 runs: 2 to 4 s each on 4 vCPUs (AMD EPYC), summing to 39 s.", "Its runs, timed or not, include those on the perfect crystal, and any on an element, but not those behind its hull of competing phases."]}}